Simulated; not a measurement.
{"formula": "ZrO2", "space_group": "Pca2_1", "property": "point defect", "of": {"defect": "Cr on Zr's site"}, "method": {"name": "r²SCAN supercell at one k-point, searched from several starting structures in PBEsol, corrected for its size, and set against HSE06's band edges, with the energies of the states that are stable or nearly so from a larger supercell of 192 atoms", "program": "VASP 6.6.1, with our DFT code for the band edges and the permittivity, and pydefect 0.10.1 for the correction", "known_error": "Twenty-nine levels of Ti to Cu, nearly all in tetrahedral semiconductors, were 0.2 eV from measured ones on average, but both in gaps of over 3.5 eV were 0.8 too high; formation energies were 0.5 eV off for Schottky and Frenkel pairs, nearly all in halides, and a like calculation of neutral oxygen vacancies was 0.8 eV off; those tests had no larger supercell. This method failed a later check on 3d metals on a host atom's site, though it would have passed without the cases in Ge. It missed 8 of 35 measured levels, and we allowed at most a fifth. With each missed one put at a band edge, it was off by 19% of the gap on average, and a guess of mid-gap by 23%. That leaves out 10 more, which it hadn't been run for. Of the 19 in hosts other than Ge it missed 1, and was off by 10%, against that guess's 24%."}, "notes": ["Charges from +2 to −4 were calculated, in a supercell of 96 atoms whose images lie 10.6 Å apart. There, at one mean-value k-point, away from Γ, VASP relaxed 89 defect structures with PBEsol, and then, with r²SCAN, the best at each charge that the defect held. A relaxation stops, often at its first step in the second functional, once it is predicted to gain under 4 meV more in the first or 8 meV in the second, and that gain is counted. One that runs out of steps may have up to 50 meV left. The size correction (after Kumagai and Oba) uses a static permittivity of 22 to 28 by axis.", "The remaining notes are on the crystal's structure and ground state.", "The gap in r²SCAN is typically 20 to 30% too narrow, by our tests."], "caution": "Some of these results are doubtful; see the notes after them.", "values": {"host_band_gap_eV": 5.5, "stable_charges": [2, 1, 0, -1, -2], "transition_levels": [{"charges": "+2/+1", "above_valence_band_eV": 0.96, "below_conduction_band_eV": 4.53}, {"charges": "+1/0", "above_valence_band_eV": 1.52, "below_conduction_band_eV": 3.98}, {"charges": "0/-1", "above_valence_band_eV": 2.08, "below_conduction_band_eV": 3.42}, {"charges": "-1/-2", "above_valence_band_eV": 4.44, "below_conduction_band_eV": 1.06}], "formation_energy_with_fermi_level_at_valence_band_top_eV": {"+2": -1.08, "+1": -0.12, "0": 1.4, "-1": 3.48, "-2": 7.92}, "formation_energy_with_fermi_level_in_mid_gap_eV": 0.73, "growth_for_these_energies": {"favours_the_defect": "most", "chemical_potentials_from_elements_at_0_K_eV": {"Cr": -4.44, "Zr": -8.98}, "in_equilibrium_with": ["O₂ gas at 1000 K and 1 bar", "solid Cr₂O₃ from the Materials Project"]}, "unpaired_electrons": {"+2": 0, "+1": 1, "0": 2, "-1": 3, "-2": 4}, "capture_of_a_carrier": {"charge_before": 0, "captures": "electron", "zero_phonon_line_eV": 3.42, "relaxation_energy_eV": 1.18, "mean_phonon_energy_meV": 70, "huang_rhys_factor": 16.8, "classical_barrier_to_nonradiative_capture_eV": 1.07, "emission_peak_if_radiative_eV": 2.24, "emission_width_at_300_K_eV": 0.72}}, "structure": {"cell": {"a": 5.287, "b": 5.073, "c": 5.098}, "sites": [["Zr", "4a", 0.0306, 0.2336, 0], ["O", "4a", 0.1342, 0.4323, 0.3582], ["O", "4a", 0.2294, 0.9637, 0.7512]], "relaxed_in": "r²SCAN", "starting_structure": "a calculated one from the Materials Project"}, "ground_state": {"method": "r²SCAN", "program": "our DFT code", "energy_above_hull_meV_per_atom": 17, "magnetic_order": "none"}, "notes_on_the_results": {"notes": ["Aligned by the mean electrostatic potential, HSE06's valence-band top lies 0.73 eV below r²SCAN's, and its conduction-band bottom 0.38 eV above r²SCAN's, whose gap is 4.39 eV with the supercell's settings. Unless it is said below, a deep level stays put while those edges move, so its depth changes by that edge's shift.", "With r²SCAN, VASP also relaxed the states that are stable or nearly so in a larger supercell, of 192 atoms whose images lie 14.4 Å apart, and corrected them likewise. That changed their energies by +0.11 eV at +2, +0.02 eV at +1, 0.00 eV at 0, +0.01 eV at −1 and +0.04 eV at −2. The results include those changes, while the structures, the relaxation that follows a capture and any other state's energy are the first cell's. Counting from the valence-band top, the first cell alone gave (+2/+1) at 1.06 eV; (+1/0) at 1.54 eV; (0/−1) at 2.07 eV; (−1/−2) at 4.41 eV.", "At a charge of +2, it has 6 O at 1.63 to 2.19 Å, where Zr had 7 O at 2.04 to 2.27 Å (of which 1 O is now 2.94 Å away). At a charge of +1, with one unpaired electron and 80% of the atoms' spin on one Cr, it has 6 O at 1.65 to 2.12 Å, where Zr had 7 O at 2.04 to 2.27 Å (of which 1 O is now 2.94 Å away), and lies 0.3 Å off the site. At a charge of 0, with two unpaired electrons and 91% of the atoms' spin on one Cr, it has 6 O at 1.80 to 2.16 Å, where Zr had 7 O at 2.04 to 2.27 Å (of which 1 O is now 2.82 Å away), and lies 0.3 Å off the site. At a charge of −1, with three unpaired electrons and 97% of the atoms' spin on one Cr, it has 6 O at 1.95 to 2.20 Å, where Zr had 7 O at 2.04 to 2.27 Å (of which 1 O is now 2.84 Å away), and lies 0.3 Å off the site. At a charge of −2, with four unpaired electrons and 94% of the atoms' spin on one Cr, it has 5 O at 2.02 to 2.25 Å, where Zr had 7 O at 2.04 to 2.27 Å (of which 2 O are now 2.51 to 2.67 Å away).", "At a charge of 0 the defect can capture an electron from the conduction-band bottom, which frees 3.42 eV. The atoms then move, by 2.2 amu^½ Å in mass-weighted distance, and give 1.18 eV to phonons, so the emission peaks at 2.24 eV. Of that relaxation, 0.31 eV is the correction for the cell's size, mostly for the ions' polarisation beyond it. The motion and its forces are only those within the cell. By the forces that set off that motion, the phonons' mean energy is 70 meV, and so the Huang–Rhys factor is 17. That makes the band 0.68 eV wide at half its height in the cold, and 0.72 eV at 300 K. The two states' parabolas cross 1.1 eV up, which is the classical barrier to capture without light. Any error in HSE06's gap passes into these energies. Stiff modes rule the phonons' mean energy, so the Huang–Rhys factor is a lower bound. This isn't the light of a transition within Cr's own d or f shells, which wasn't calculated. The electron is taken from its band's edge, though by this method it first traps itself in this crystal, by perhaps 0.28 eV, which would lower the zero-phonon line by as much. In our tests in GaN, this method's emission peaks were 0.15 to 0.9 eV too low.", "At a charge of 0 and −2 at least one starting structure didn't settle, or rearranged the whole cell, and is left out. Where Cr has a partly filled d or f shell, its levels are less sure, since r²SCAN misplaces such a shell.", "With the Fermi level at the valence-band top, the formation energy is 15.02 eV at a charge of −3 and 20.46 eV at −4. By these runs those charges are never stable, and in a larger cell the defect may not keep them.", "O₂ is taken as no richer than at 1000 K and 1 bar, and all else is at 0 K. With the Fermi level less than 0.54 eV above the valence-band top, or less than 2.02 eV below the conduction-band bottom, its energy is below zero, so it would form until it had pushed the Fermi level back.", "Only the nearest neighbours are listed, so longer bonds may be left out. HSE06 often makes so wide a gap too narrow, by a few tenths of an eV or, in the widest, by over 2 eV, so levels may lie further from one edge or both than is given, and one just inside the true gap may be missed. The edges' error also passes into the formation energies of charged states, and of those with a shallow or localised carrier.", "The functionals r²SCAN and HSE06 agree that this defect can turn positive (a donor level) or negative (an acceptor level), and that it is stable at a charge of +2, +1, 0, −1 and −2. A level counts here however deep it is, and needn't dope the crystal. The defect has no settled list of charges in DD-RSH-CAM. Of the levels that can be compared, (+2/+1) differs most: r²SCAN and HSE06 put it 17% and 7% of the way up their gaps, and differ by 10% of the gap. Levels that aren't settled in DD-RSH-CAM are left out of this comparison, and the functionals may differ more on those. These results aren't independent: each hybrid starts from r²SCAN's structures and spins and tries no other charge, and r²SCAN takes HSE06's band edges.", "Across a series of dopants on Zr's site in this crystal, r²SCAN, HSE06 and DD-RSH-CAM agree on the trend of the levels that all three give as values. Among 12 dopants, 24 pairs of those levels have the same charges and lie at least 5% of the gap apart in some functional, and all three put 24 of these pairs in the same order. That leaves out any level that one of them doesn't settle, on which they may agree less. On whether a dopant can turn positive, negative, both or neither anywhere in the gap, they agree for 9 of the 10 whose stable charges all three give.", "The remaining notes are on the crystal's structure and ground state.", "The crystal lies 17 meV per atom above another structure of this formula, a measured one (COD 2300296) in space group P2_1/c."]}, "run_times": {"this_property": ["Our DFT code, r²SCAN single point (12 atoms, 72 k-points): 4 s on 4 vCPUs (AMD EPYC).", "Our DFT code, HSE06 single point with band energies (12 atoms, 36 k-points, bands at 8 k-points): 55 s on 16 vCPUs (Intel Xeon).", "Our DFT code, r²SCAN single point with band energies (12 atoms, 128 k-points, bands at 4 k-points): 6 s on 4 vCPUs (AMD EPYC).", "Our DFT code, r²SCAN DFPT Γ-point phonons, permittivity and Born charges with their ground state (12 atoms, 72 k-points, further k-points of its own for the field's response): 13 s on 16 vCPUs (AMD EPYC).", "pydefect, finite-size charge corrections, 69 runs: 2 to 5 s each on 4 vCPUs, summing to 3.6 min.", "Its runs, timed or not, include those on the perfect crystal, and any on an element, but not those behind its hull of competing phases."]}}